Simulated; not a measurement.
{"formula": "Sc3Rh2", "space_group": "P4/mmm", "property": "orbital make-up of the electronic states", "method": {"name": "r²SCAN, with Löwdin's projections of the states", "program": "our DFT code", "known_error": "In our tests on 61 crystals, our DFT code and VASP agreed within 0.05 eV on a centre and 1 point on a share nine times in ten, but another choice of orbitals often changes a share by 10 to 60% of itself, and typically moves a centre by 0.1 eV, or by 0.3 for an early metal's d and 0.7 for a metal's p."}, "notes": ["Our DFT code projects the states on free atoms' orbitals, made orthogonal by Löwdin's method, and our own script averages over energy, so counts and shares are approximate.", "A shell's centre is the mean energy of the middle 80% of its filled states, over all its element's atoms, and its marks are the means around their 10% and 90% points. Its count includes its share of the bonds, so a formally empty shell has one too.", "Energies are from the Fermi level, and states are counted down to −12 eV, or −17 for Sc 3d. A shell may have gaps between its marks, so its centre is a mean and needn't be a level. Weight in a distant band can pull a mark far out, and the centre too.", "Densities of states are of both spins, and are converged to about 5%, except beside narrow peaks and in dips. Those at the Fermi level are averaged over about 0.1 eV, so beside a steep edge they take in its tail.", "The rest of the states lies in shells that aren't named, such as most elements' outer s, or in no orbital, as between the atoms. Most metals' empty p shells aren't projected on, so their neighbours' counts and shares take in part of that weight.", "The d shell of Sc is wide enough to take in part of the neighbours' states, so its weight in the filled states and at the Fermi level can be too high.", "The remaining notes are on the crystal's structure and ground state.", "r²SCAN can give a metal moments that are too large, or that the real one lacks, and can choose the wrong order."], "caution": "The crystal's structure or ground state is in some doubt; see the notes after the results.", "values": {"filled_shells": {"Sc 3d": {"electrons_per_atom": 1.8, "centre_eV": -2.07, "lower_mark_eV": -4.0, "upper_mark_eV": -0.4}, "Rh 4d": {"electrons_per_atom": 8.4, "centre_eV": -2.93, "lower_mark_eV": -4.0, "upper_mark_eV": -1.8}}, "states_at_the_fermi_level_per_eV_per_atom": 0.47, "mean_states_per_eV_per_atom_in_ranges_from_the_fermi_level": {"−1.5 to 0 eV": 0.54, "−0.3 to 0 eV": 0.44, "0 to 0.3 eV": 0.46, "0 to 1.5 eV": 0.91}, "shares_at_the_fermi_level_percent": {"Sc 3d": 57, "Rh 4d": 21, "the rest": 21}, "states_at_the_fermi_level_per_eV_per_atom_of_its_element": {"Sc 3d": 0.45, "Rh 4d": 0.25}}, "structure": {"cell": {"a": 3.222, "c": 17.566}, "sites": [["Sc", "1a", 0, 0, 0], ["Sc", "1d", 0.5, 0.5, 0.5], ["Sc", "2g", 0, 0, 0.1829], ["Sc", "2g", 0, 0, 0.3644], ["Rh", "2h", 0.5, 0.5, 0.0915], ["Rh", "2h", 0.5, 0.5, 0.2755]], "relaxed_in": "r²SCAN", "starting_structure": "a calculated one from the Alexandria database"}, "ground_state": {"method": "r²SCAN", "program": "our DFT code", "energy_above_hull_meV_per_atom": 32, "magnetic_order": "ferromagnetic", "kind_of_order_is_decided_in_this_method": false}, "notes_on_the_results": {"notes": ["Within 1.5 eV of the Fermi level the density of states, per eV and atom and averaged over about 0.1 eV, is highest (1.36) at the upper end of that range. Within 1.5 eV of the Fermi level it is lowest (0.41) at −0.25 eV.", "The remaining notes are on the crystal's structure and ground state.", "The magnetic order is undecided, since the lowest states are too close to rank with confidence."]}, "run_times": {"this_property": ["Our DFT code, r²SCAN single point with density of states (10 atoms, 363 k-points, 1,600-point k-mesh for the density of states, spin-polarised): 61 s on 16 vCPUs (Intel Xeon)."]}}